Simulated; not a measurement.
{"formula": "C18H13N3O3", "space_group": "P-1", "property": "electric field gradients and quadrupole couplings", "method": {"name": "r²SCAN+rVV10", "program": "dft", "known_error": "In our tests on 74 crystals, 83 quadrupole couplings of various elements lay typically 10% from the measured ones, and within 25% four times in five, though small ones can be far off."}, "notes": ["The gradients are for atoms at rest. Vzz is the tensor's principal value of largest size. A coupling is the size of eQVzz/h, for the isotope's tabulated quadrupole moment Q (Stone, IAEA, INDC(NDS)-0833, 2021). A site's number counts its element's sites in the structure's order.", "Our tests had no ²H, and no ¹⁴N in a molecule. Where water or a CH₃, NH₃ or NH₄ group turns, a measured coupling is an average, and can be far smaller."], "caution": "The crystal's structure or ground state is in some doubt; see the notes after the results.", "values": {"sites": {"C1": {"Vzz_1e21_V_per_m2": 2.1, "asymmetry": 0.48}, "C2": {"Vzz_1e21_V_per_m2": -3.46, "asymmetry": 0.42}, "C3": {"Vzz_1e21_V_per_m2": 3.42, "asymmetry": 0.21}, "C4": {"Vzz_1e21_V_per_m2": 1.0, "asymmetry": 0.33}, "C5": {"Vzz_1e21_V_per_m2": 2.44, "asymmetry": 0.2}, "C6": {"Vzz_1e21_V_per_m2": 2.72, "asymmetry": 0.28}, "C7": {"Vzz_1e21_V_per_m2": 3.22, "asymmetry": 0.23}, "C8": {"Vzz_1e21_V_per_m2": 3.58, "asymmetry": 0.38}, "C9": {"Vzz_1e21_V_per_m2": 2.37, "asymmetry": 0.31}, "C10": {"Vzz_1e21_V_per_m2": 2.66, "asymmetry": 0.25}, "C11": {"Vzz_1e21_V_per_m2": 3.2, "asymmetry": 0.23}, "C12": {"Vzz_1e21_V_per_m2": 3.22, "asymmetry": 0.11}, "C13": {"Vzz_1e21_V_per_m2": 3.12, "asymmetry": 0.07}, "C14": {"Vzz_1e21_V_per_m2": 3.11, "asymmetry": 0.23}, "C15": {"Vzz_1e21_V_per_m2": 3.18, "asymmetry": 0.24}, "C16": {"Vzz_1e21_V_per_m2": 3.37, "asymmetry": 0.22}, "C17": {"Vzz_1e21_V_per_m2": -3.08, "asymmetry": 0.62}, "C18": {"Vzz_1e21_V_per_m2": 3.19, "asymmetry": 0.29}, "H1": {"Vzz_1e21_V_per_m2": 2.86, "asymmetry": 0.07, "isotope": "2H", "quadrupole_coupling_size_MHz": 0.197, "highest_NQR_line_MHz": 0.151}, "H2": {"Vzz_1e21_V_per_m2": 2.01, "asymmetry": 0.28, "isotope": "2H", "quadrupole_coupling_size_MHz": 0.139, "highest_NQR_line_MHz": 0.114}, "H3": {"Vzz_1e21_V_per_m2": 2.85, "asymmetry": 0.06, "isotope": "2H", "quadrupole_coupling_size_MHz": 0.197, "highest_NQR_line_MHz": 0.151}, "H4": {"Vzz_1e21_V_per_m2": 2.81, "asymmetry": 0.07, "isotope": "2H", "quadrupole_coupling_size_MHz": 0.194, "highest_NQR_line_MHz": 0.149}, "H5": {"Vzz_1e21_V_per_m2": 2.66, "asymmetry": 0.07, "isotope": "2H", "quadrupole_coupling_size_MHz": 0.184, "highest_NQR_line_MHz": 0.141}, "H6": {"Vzz_1e21_V_per_m2": 2.95, "asymmetry": 0.09, "isotope": "2H", "quadrupole_coupling_size_MHz": 0.204, "highest_NQR_line_MHz": 0.158}, "H7": {"Vzz_1e21_V_per_m2": 2.75, "asymmetry": 0.06, "isotope": "2H", "quadrupole_coupling_size_MHz": 0.19, "highest_NQR_line_MHz": 0.146}, "H8": {"Vzz_1e21_V_per_m2": 2.94, "asymmetry": 0.07, "isotope": "2H", "quadrupole_coupling_size_MHz": 0.203, "highest_NQR_line_MHz": 0.156}, "H9": {"Vzz_1e21_V_per_m2": 2.77, "asymmetry": 0.07, "isotope": "2H", "quadrupole_coupling_size_MHz": 0.192, "highest_NQR_line_MHz": 0.147}, "H10": {"Vzz_1e21_V_per_m2": 2.84, "asymmetry": 0.07, "isotope": "2H", "quadrupole_coupling_size_MHz": 0.196, "highest_NQR_line_MHz": 0.151}, "H11": {"Vzz_1e21_V_per_m2": 2.92, "asymmetry": 0.05, "isotope": "2H", "quadrupole_coupling_size_MHz": 0.202, "highest_NQR_line_MHz": 0.154}, "H12": {"Vzz_1e21_V_per_m2": 2.85, "asymmetry": 0.04, "isotope": "2H", "quadrupole_coupling_size_MHz": 0.197, "highest_NQR_line_MHz": 0.15}, "H13": {"Vzz_1e21_V_per_m2": 2.86, "asymmetry": 0.04, "isotope": "2H", "quadrupole_coupling_size_MHz": 0.198, "highest_NQR_line_MHz": 0.151}, "O1": {"Vzz_1e21_V_per_m2": 13.0, "asymmetry": 0.29, "isotope": "17O", "quadrupole_coupling_size_MHz": 8.07, "highest_NQR_line_MHz": 2.38}, "O2": {"Vzz_1e21_V_per_m2": -22.3, "asymmetry": 0.65, "isotope": "17O", "quadrupole_coupling_size_MHz": 13.8, "highest_NQR_line_MHz": 3.88}, "O3": {"Vzz_1e21_V_per_m2": -22.0, "asymmetry": 0.71, "isotope": "17O", "quadrupole_coupling_size_MHz": 13.6, "highest_NQR_line_MHz": 3.78}, "N1": {"Vzz_1e21_V_per_m2": -8.03, "asymmetry": 0.44, "Vzz_axis": "at 42° to its shortest bond (to C)", "isotope": "14N", "quadrupole_coupling_size_MHz": 3.97, "highest_NQR_line_MHz": 3.42}, "N2": {"Vzz_1e21_V_per_m2": -10.4, "asymmetry": 0.11, "Vzz_axis": "at 41° to its shortest bond (to C)", "isotope": "14N", "quadrupole_coupling_size_MHz": 5.13, "highest_NQR_line_MHz": 3.99}, "N3": {"Vzz_1e21_V_per_m2": -2.43, "asymmetry": 0.15, "Vzz_axis": "at 61° to its shortest bond (to O)", "isotope": "14N", "quadrupole_coupling_size_MHz": 1.2, "highest_NQR_line_MHz": 0.945}}}, "structure": {"cell": {"a": 7.01, "b": 7.857, "c": 14.589, "alpha": 80.85, "beta": 85.69, "gamma": 62.08}, "sites": [["C", "2i", 0.1545, 0.0743, 0.2331], ["C", "2i", 0.1647, 0.9347, 0.1802], ["C", "2i", 0.1746, 0.0312, 0.3275], ["C", "2i", 0.1992, 0.7487, 0.2232], ["C", "2i", 0.2025, 0.8488, 0.3748], ["C", "2i", 0.2119, 0.7058, 0.3229], ["C", "2i", 0.2189, 0.8087, 0.4724], ["C", "2i", 0.2263, 0.6055, 0.1674], ["C", "2i", 0.2306, 0.5293, 0.3726], ["C", "2i", 0.2357, 0.6357, 0.5186], ["C", "2i", 0.2475, 0.5282, 0.9444], ["C", "2i", 0.2402, 0.4958, 0.4682], ["C", "2i", 0.2669, 0.4305, 0.7905], ["C", "2i", 0.2742, 0.3833, 0.8876], ["C", "2i", 0.2878, 0.2962, 0.7346], ["C", "2i", 0.3054, 0.1975, 0.9276], ["C", "2i", 0.3189, 0.1135, 0.7765], ["C", "2i", 0.3289, 0.0617, 0.8725], ["H", "2i", 0.1334, 0.2131, 0.196], ["H", "2i", 0.1628, 0.8665, 0.0613], ["H", "2i", 0.1683, 0.1372, 0.3688], ["H", "2i", 0.2187, 0.9162, 0.5106], ["H", "2i", 0.2242, 0.6704, 0.9096], ["H", "2i", 0.2391, 0.4166, 0.3359], ["H", "2i", 0.2608, 0.4591, 0.199], ["H", "2i", 0.2509, 0.6072, 0.5935], ["H", "2i", 0.248, 0.5725, 0.7596], ["H", "2i", 0.2548, 0.3582, 0.5041], ["H", "2i", 0.2833, 0.3282, 0.6598], ["H", "2i", 0.3077, 0.1623, 1.0023], ["H", "2i", 0.3557, 0.917, 0.9024], ["O", "2i", 0.1414, 0.986, 0.0887], ["O", "2i", 0.3396, 0.0185, 0.6329], ["O", "2i", 0.3745, 0.8092, 0.7551], ["N", "2i", 0.2178, 0.6439, 0.077], ["N", "2i", 0.2493, 0.4907, 0.0338], ["N", "2i", 0.3452, 0.9715, 0.7174]], "relaxed_in": "r²SCAN+rVV10", "starting_structure": "a measured one from the Crystallography Open Database"}, "ground_state": {"method": "r²SCAN+rVV10", "program": "dft", "energy_above_hull_meV_per_atom": 329, "magnetic_order": "none"}, "notes_on_the_results": {"notes": ["By Löwdin's projections, N1's p orbital along the axis of Vzz holds 1.49 electrons, and the two across it 1.14 each on average; N2's p orbital along the axis of Vzz holds 1.57 electrons, and the two across it 1.08 each on average; N3's p orbital along the axis of Vzz holds 1.13 electrons, and the two across it 1.06 each on average. These counts move charge from anions to cations, so they compare only between sites with like neighbours, and to about 0.03 electron. In our tests such counts followed large changes of a gradient, but not always those of about 10%.", "The remaining notes are on the crystal's structure and ground state.", "Its volume ends 8% smaller than in the measured structure from which it began. The calculation leaves out thermal and zero-point expansion.", "In our tests on crystals of molecules, so narrow a gap in r²SCAN+rVV10 was typically 25 to 40% narrower than HSE06's, which may itself be too narrow."]}, "run_times": {"this_property": ["r²SCAN+rVV10 single point with electric field gradients (74 atoms, 72 k-points): 41 s on 16 vCPUs (Intel Xeon).", "r²SCAN+rVV10 single point (74 atoms, 72 k-points): 2.3 min on 16 vCPUs (Intel Xeon).", "Together these used 47 vCPU-minutes."]}}